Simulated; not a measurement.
{"material": "amorphous SiO₂/largely crystalline HfO₂ with an oxide layer of 50% Ba and 50% Tl", "family": "dipole layers between amorphous silica and largely crystalline hafnia", "design": {"dopant": "Tl", "codopant": "Ba", "share": 50}, "added_cations_1e14_per_cm2": {"Ba": 3.63, "Tl": 3.63}, "method": "Learned potentials made this structure. NEP89 quenched the two films, and PET-MAD relaxed them, and then, with every mass set to 25 u, melted the middle of the stack at 5000 K, held it at 3200 K for 4.5 ps, cooled it to 1400 K in 9 ps and then to 100 K, and relaxed it. r²SCAN at 500 eV (PAW, Γ point, dipole correction) then relaxed it for up to 12 steps, towards 0.12 eV/Å. Atoms tagged 0 stayed where the potentials put them, and those tagged 2 moved as one body. The undoped stacks' and crystalline oxides' values were calculated beforehand in the DFT code, with the same PAW files. A threshold shift is the vacuum step of a blank, which is the same stack with a layer of HfO₂, less this stack's.", "check_against_measurements": "This method missed its check: for six elements, differences between mean shifts were 0.32 V off, where 0.25 was allowed and predicting no change gives 0.44. That supports a large change's direction, and not its size. The other quantities are unchecked. No measured shift was compared for Ba. No measured shift was compared for Tl.", "limits": "There is no silicon channel, gate metal or fixed charge, and the layer was put at the interface by hand. The potentials have no explicit long-range electrostatics. PET-MAD's energies favour large dipoles more than r²SCAN's do, so it probably exaggerates differences between layers. The slab's free faces can set its gap. The melt's height is fixed by an assumed volume for each oxide, which the added thickness mostly repeats.", "note": "This is one small glass. Its step scatters from glass to glass by 0.6 to 1.2 V, depending on the layer, so only the mean of many is a prediction. A state's shares are as the DFT code divides it among the atoms, and another division would give other shares.", "zero_of_the_shifts": "The blank only adds HfO₂ to HfO₂, which should shift nothing, yet its vacuum step lies 0.26 ± 0.05 V from that of the stack with no layer, for an unknown cause. So the zero of these shifts is unsure by about that much, and those from the blank were mostly more negative than the measured ones.", "threshold_shift_of_all_cells_V": {"mean": -1.198, "standard_error": 0.087, "cells": 123, "mean_from_the_stack_with_no_layer": -0.944}, "r2SCAN": {"vacuum_step_hafnia_less_silica_eV": 0.144, "slab_gap_eV": 3.441, "highest_filled_state_shares": {"O": 0.95, "Si": 0.0, "Hf": 0.05, "Ba": 0.0, "Tl": 0.0}, "lowest_empty_state_shares": {"O": 0.35, "Si": 0.02, "Hf": 0.04, "Ba": 0.06, "Tl": 0.53}, "threshold_shift_V": -1.142, "largest_force_left_eV_per_angstrom": 0.11, "dopants": {"Ba": {"effective_coordination_number": 5.71, "oxygen_bond_angstrom": 2.719, "share_of_its_oxygens_on_Si": 0.14, "share_of_its_oxygens_on_Hf": 0.9}, "Tl": {"effective_coordination_number": 3.9, "oxygen_bond_angstrom": 2.72, "share_of_its_oxygens_on_Si": 0.38, "share_of_its_oxygens_on_Hf": 0.62}}, "Si_O_Si_bridges": 46, "oxygens_on_one_Si": 4, "O_O_bonds": 0}, "structure_from_the_learned_potentials": {"cell_angstrom": [10.5, 10.5, 30.0], "elements": "O O Si Si Si Si O Si O O O Si O O O O O O O O Si Si Si Si O O O O O O O Si O O O O O O Si O Si O O O Si Si Si Si O O Si Si Si O O O Si O O O O O O Si Si Si O O O O O O Hf O O O Hf O Hf O O Hf Hf O Hf O O O O Hf O Hf Hf O O O O O O O O O O O O O O O O Hf O O Hf Hf O Hf O O O O Hf Hf Hf O Hf Hf Hf Hf O O O O O O Hf O O O O Hf Hf O O Hf O Ba Tl O Ba O O Tl Tl Ba O Ba O Tl", "tags": "01000011111001110101001001000010001001101101101111101111101100010011000011211122222122212221112211222121211111121222211212121221121122211211212111111111111111", "positions_angstrom": [[1.488, 1.186, 7.192], [3.578, 1.45, 10.116], [5.208, 3.607, 6.536], [2.001, 6.512, 8.757], [0.108, 1.765, 7.886], [2.524, 10.424, 6.966], [2.092, 2.203, 12.206], [8.025, 1.035, 11.668], [4.447, 3.156, 11.945], [4.181, 0.645, 12.587], [7.109, 3.664, 13.178], [10.142, 4.735, 8.186], [2.964, 9.984, 8.485], [10.378, 8.731, 9.815], [4.739, 9.635, 10.522], [8.893, 0.013, 10.804], [0.076, 7.246, 5.392], [5.309, 5.483, 12.442], [6.92, 10.474, 6.405], [6.065, 9.331, 12.926], [5.449, 0.636, 6.738], [6.545, 5.991, 6.678], [4.114, 4.735, 11.636], [3.738, 6.014, 6.401], [5.057, 3.62, 8.152], [6.627, 4.28, 10.488], [7.717, 6.801, 5.922], [5.443, 2.107, 6.059], [2.614, 6.814, 5.568], [1.752, 9.341, 6.034], [1.993, 7.182, 10.226], [5.653, 4.68, 9.216], [9.348, 0.839, 7.377], [1.266, 7.563, 7.761], [7.255, 9.719, 15.298], [9.539, 5.99, 7.366], [3.376, 6.123, 7.986], [1.504, 8.998, 12.083], [1.495, 3.712, 12.568], [9.103, 8.836, 6.507], [5.386, 10.314, 11.845], [0.1, 1.966, 9.527], [10.342, 3.314, 7.406], [8.662, 2.457, 11.337], [6.775, 4.77, 12.063], [9.23, 7.217, 6.322], [3.557, 1.845, 11.668], [7.493, 9.546, 13.732], [4.294, 5.097, 10.076], [9.244, 4.276, 9.474], [9.844, 3.116, 10.446], [4.172, 0.146, 9.364], [0.834, 8.062, 10.996], [0.269, 3.861, 11.539], [7.985, 8.059, 10.762], [10.222, 7.068, 11.762], [8.638, 7.298, 12.033], [7.96, 9.428, 8.602], [1.262, 3.721, 14.128], [6.451, 0.922, 11.306], [6.523, 4.466, 6.11], [3.907, 4.44, 5.973], [3.986, 0.092, 6.219], [8.823, 9.17, 9.931], [1.427, 7.761, 6.144], [8.323, 10.082, 7.175], [7.92, 5.895, 12.216], [2.597, 4.901, 12.17], [5.176, 6.732, 6.211], [1.083, 5.178, 8.797], [6.45, 5.825, 8.328], [5.37, 0.556, 8.358], [7.597, 3.935, 15.108], [0.722, 7.444, 19.249], [7.468, 4.251, 22.785], [6.167, 7.412, 17.01], [5.16, 5.809, 17.172], [8.635, 2.478, 16.018], [7.469, 8.032, 24.164], [0.474, 6.785, 22.583], [3.969, 4.256, 22.795], [5.72, 5.367, 23.068], [3.967, 8.035, 24.17], [7.335, 2.314, 19.352], [5.719, 0.123, 23.077], [0.469, 4.256, 22.794], [9.219, 1.486, 24.557], [3.946, 6.277, 18.845], [2.218, 1.491, 24.564], [3.969, 2.787, 24.188], [5.719, 1.488, 24.555], [0.553, 1.462, 20.335], [7.477, 0.545, 20.165], [5.831, 4.398, 15.812], [2.219, 9.183, 24.601], [2.219, 3.935, 24.608], [9.965, 3.054, 19.798], [7.61, 10.261, 18.337], [9.215, 3.931, 24.606], [0.472, 9.51, 22.785], [3.961, 1.538, 22.601], [3.977, 3.778, 17.631], [2.217, 6.74, 24.548], [2.754, 8.826, 17.999], [7.467, 1.533, 22.599], [4.568, 1.087, 18.648], [0.85, 7.928, 16.402], [6.59, 4.649, 18.43], [5.649, 0.211, 20.945], [8.292, 4.203, 19.53], [4.807, 3.282, 20.15], [3.957, 6.786, 22.584], [5.648, 2.747, 18.115], [0.471, 8.033, 24.169], [5.721, 9.179, 24.596], [2.219, 0.129, 23.082], [7.469, 9.506, 22.778], [1.585, 5.079, 18.357], [9.068, 5.387, 20.937], [3.967, 9.51, 22.785], [8.068, 0.634, 16.562], [0.469, 2.786, 24.189], [3.237, 4.428, 19.489], [9.22, 6.736, 24.536], [0.345, 5.711, 19.927], [9.219, 5.367, 23.068], [2.218, 5.373, 23.073], [3.908, 1.47, 20.468], [2.254, 2.669, 20.038], [5.722, 3.933, 24.607], [2.142, 5.428, 20.917], [2.284, 0.249, 20.966], [5.717, 6.739, 24.535], [0.471, 1.538, 22.602], [7.469, 2.784, 24.185], [9.42, 5.268, 18.369], [9.302, 0.339, 20.901], [9.218, 9.176, 24.594], [3.467, 6.378, 16.169], [1.202, 9.922, 17.061], [9.22, 0.123, 23.078], [8.126, 0.485, 13.213], [7.467, 6.779, 22.581], [2.15, 6.95, 17.542], [2.39, 0.357, 15.839], [2.936, 8.192, 20.582], [0.379, 3.156, 17.052], [8.708, 5.459, 15.3], [3.514, 2.742, 15.275], [9.815, 10.245, 16.301], [6.158, 1.617, 16.53], [0.343, 6.119, 14.392], [0.598, 0.293, 13.715], [4.9, 9.668, 16.884], [8.438, 8.275, 13.35], [8.696, 7.459, 17.051], [0.71, 0.588, 18.596], [3.086, 8.003, 13.744]]}, "structure_after_r2SCAN": {"cell_angstrom": [10.5, 10.5, 30.0], "elements": "O O Si Si Si Si O Si O O O Si O O O O O O O O Si Si Si Si O O O O O O O Si O O O O O O Si O Si O O O Si Si Si Si O O Si Si Si O O O Si O O O O O O Si Si Si O O O O O O Hf O O O Hf O Hf O O Hf Hf O Hf O O O O Hf O Hf Hf O O O O O O O O O O O O O O O O Hf O O Hf Hf O Hf O O O O Hf Hf Hf O Hf Hf Hf Hf O O O O O O Hf O O O O Hf Hf O O Hf O Ba Tl O Ba O O Tl Tl Ba O Ba O Tl", "tags": "01000011111001110101001001000010001001101101101111101111101100010011000011211122222122212221112211222121211111121222211212121221121122211211212111111111111111", "positions_angstrom": [[1.488, 1.186, 7.192], [3.562, 1.437, 10.123], [5.208, 3.607, 6.536], [2.001, 6.512, 8.757], [0.108, 1.765, 7.886], [2.524, 10.424, 6.966], [2.133, 2.215, 12.259], [8.029, 1.005, 11.697], [4.483, 3.142, 11.892], [4.198, 0.632, 12.581], [7.108, 3.622, 13.178], [10.142, 4.735, 8.186], [2.964, 9.984, 8.485], [10.383, 8.725, 9.805], [4.742, 9.627, 10.5], [8.886, -0.025, 10.827], [0.076, 7.246, 5.392], [5.339, 5.469, 12.424], [6.92, 10.474, 6.405], [6.056, 9.271, 12.871], [5.449, 0.636, 6.738], [6.545, 5.991, 6.678], [4.139, 4.718, 11.634], [3.738, 6.014, 6.401], [5.057, 3.62, 8.152], [6.638, 4.263, 10.472], [7.717, 6.801, 5.922], [5.443, 2.107, 6.059], [2.614, 6.814, 5.568], [1.752, 9.341, 6.034], [2.002, 7.179, 10.221], [5.653, 4.68, 9.216], [9.348, 0.839, 7.377], [1.266, 7.563, 7.761], [7.119, 9.618, 15.281], [9.539, 5.99, 7.366], [3.376, 6.123, 7.986], [1.502, 8.963, 12.098], [1.503, 3.719, 12.586], [9.103, 8.836, 6.507], [5.389, 10.293, 11.83], [0.1, 1.95, 9.52], [10.342, 3.314, 7.406], [8.695, 2.42, 11.357], [6.794, 4.731, 12.063], [9.23, 7.217, 6.322], [3.574, 1.839, 11.678], [7.451, 9.485, 13.729], [4.302, 5.105, 10.074], [9.255, 4.259, 9.476], [9.856, 3.098, 10.453], [4.172, 0.146, 9.364], [0.834, 8.053, 10.996], [0.318, 3.844, 11.507], [7.992, 8.008, 10.727], [10.225, 7.044, 11.73], [8.644, 7.262, 12.009], [7.96, 9.428, 8.602], [1.21, 3.724, 14.13], [6.46, 0.905, 11.306], [6.523, 4.466, 6.11], [3.907, 4.44, 5.973], [3.986, 0.092, 6.219], [8.824, 9.148, 9.932], [1.427, 7.761, 6.144], [8.323, 10.082, 7.175], [7.951, 5.846, 12.199], [2.633, 4.894, 12.2], [5.176, 6.732, 6.211], [1.083, 5.178, 8.797], [6.45, 5.825, 8.328], [5.37, 0.556, 8.358], [7.384, 3.846, 15.174], [0.561, 7.279, 19.345], [7.172, 3.942, 22.829], [5.901, 7.2, 17.096], [4.923, 5.568, 17.203], [8.366, 2.399, 16.188], [7.172, 7.723, 24.208], [0.177, 6.476, 22.626], [3.672, 3.948, 22.838], [5.423, 5.059, 23.112], [3.67, 7.726, 24.214], [7.037, 2.077, 19.475], [5.422, -0.185, 23.121], [0.172, 3.947, 22.838], [8.922, 1.177, 24.601], [3.694, 6.006, 18.881], [1.921, 1.182, 24.608], [3.672, 2.478, 24.232], [5.422, 1.179, 24.598], [0.272, 1.156, 20.372], [7.186, 0.298, 20.241], [5.558, 4.31, 15.683], [1.922, 8.874, 24.645], [1.922, 3.627, 24.651], [9.688, 2.711, 19.65], [7.382, 10.071, 18.374], [8.918, 3.622, 24.65], [0.175, 9.201, 22.828], [3.664, 1.229, 22.645], [3.757, 3.546, 17.662], [1.921, 6.432, 24.592], [2.549, 8.597, 17.98], [7.171, 1.224, 22.643], [4.284, 0.801, 18.71], [0.568, 7.706, 16.478], [6.359, 4.367, 18.374], [5.344, -0.085, 20.984], [8.089, 3.952, 19.5], [4.504, 3.027, 20.2], [3.66, 6.477, 22.628], [5.377, 2.462, 18.233], [0.174, 7.724, 24.213], [5.424, 8.87, 24.64], [1.922, -0.18, 23.126], [7.172, 9.197, 22.822], [1.297, 4.869, 18.426], [8.82, 5.05, 20.982], [3.67, 9.201, 22.828], [7.863, 0.504, 16.629], [0.172, 2.477, 24.233], [2.932, 4.164, 19.526], [8.923, 6.427, 24.58], [0.092, 5.57, 20.021], [8.922, 5.058, 23.112], [1.922, 5.064, 23.117], [3.605, 1.204, 20.533], [1.957, 2.4, 20.066], [5.425, 3.624, 24.651], [1.886, 5.163, 20.964], [2.0, -0.035, 21.0], [5.42, 6.43, 24.579], [0.174, 1.229, 22.646], [7.172, 2.475, 24.229], [9.19, 5.153, 18.448], [9.017, 0.058, 20.933], [8.921, 8.868, 24.638], [3.204, 6.146, 16.206], [0.995, 9.703, 17.064], [8.924, -0.186, 23.121], [8.092, 0.432, 13.236], [7.17, 6.471, 22.624], [1.904, 6.725, 17.597], [2.214, 0.111, 15.839], [2.885, 7.943, 20.575], [0.216, 2.865, 17.186], [8.433, 5.4, 15.393], [3.341, 2.6, 15.31], [9.622, 10.151, 16.313], [5.902, 1.424, 16.588], [0.062, 6.017, 14.481], [0.584, 0.197, 13.722], [4.678, 9.471, 16.845], [8.419, 8.236, 13.324], [8.431, 7.353, 17.208], [0.512, 0.296, 18.641], [2.999, 7.578, 13.744]]}, "run_times": ["melt and quench of 2 cells with the learned potential PET-MAD, 64 runs (158 atoms): 1,939 to 5,186 s each on 4 vCPUs (AMD EPYC, Intel Xeon).", "r²SCAN relaxation, 123 runs (158 atoms): 122 to 1,612 s each on 16 vCPUs (AMD EPYC, Intel Xeon).", "HSE06 single point, 4 runs (158 atoms): 371 to 1,193 s each on 16 vCPUs (AMD EPYC, Intel Xeon)."]}